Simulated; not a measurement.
{"formula": "Ca3SnN", "space_group": "Pm-3m", "property": "relaxed structure and formation energy", "method": {"name": "r²SCAN", "program": "dft", "known_error": "On compounds other than oxides and halides in our tests, it missed measured formation enthalpies by 0.06 eV per atom and volumes by 1.6% on average. Its competing phases and elements may have used one too. Put on one zero, their energies agreed within 0.13 meV per atom in nine of ten, but about one magnetic run in fifty ended in another state."}, "notes": ["A learned potential took the relaxation's first steps, and DFT finished it. No distortion of lower symmetry was looked for, except any that an order of spins or orbitals brings, so the crystal may be unstable against one.", "The values with spin–orbit coupling rest on a further run, with no atom moved and the spins started along c. All the others leave it out.", "The hull is built from a list of measured and predicted phases of these elements, in the same method. Most of those were relaxed by a learned potential and then loosely by DFT, which in a few left the potential's cell as it was.", "The states at the Fermi level are averaged over about 0.1 eV.", "The formation energy is relative to fcc Ca, grey Sn and N₂ molecules."], "caution": "Some of these results are doubtful; see the notes after them.", "values": {"formation_energy_eV_per_atom": -0.947, "energy_above_hull_meV_per_atom": 0, "cohesive_energy_eV_per_atom": 3.81, "band_gap_eV": 0.0, "states_at_fermi_level_per_eV_per_atom": 0.6, "unenhanced_sommerfeld_coefficient_mJ_per_K2_per_mol_of_atoms": 1.42, "density_g_per_cm3": 3.6, "volume_Å3_per_atom": 23.32, "magnetic_order": "ferromagnetic", "kind_of_order_is_decided_in_this_method": true, "net_moment_μB_per_formula_unit": 0.44, "formation_energy_with_spin_orbit_eV_per_atom": -0.95, "band_gap_with_spin_orbit_eV": 0.0, "dimensions_of_bonding": 3, "is_polar": false, "nearest_neighbours_Å": {"Ca–N": 2.44, "Ca–Sn": 3.45}, "neighbours": {"Ca": "2 N at 2.44 Å (180° apart), 8 Ca at 3.45 Å and 4 Sn at 3.45 Å", "Sn": "12 Ca at 3.45 Å [cuboctahedron]", "N": "6 Ca at 2.44 Å [NCa₆ octahedron]"}, "lowest_mixture_of_other_formulas": [{"formula": "Ca7Sn3N2", "space_group": "Cmmm", "share_of_atoms": 0.6, "formation_energy_eV_per_atom": -0.953, "structure_is_from": "Alexandria"}, {"formula": "Ca9Sn3N2", "space_group": "P-3m1", "share_of_atoms": 0.233, "formation_energy_eV_per_atom": -0.92, "structure_is_from": "Alexandria"}, {"formula": "Ca3N2", "space_group": "Ia-3", "share_of_atoms": 0.167, "formation_energy_eV_per_atom": -0.953, "structure_is_from": "the Materials Project"}], "energy_above_that_mixture_meV_per_atom": -2}, "structure": {"cell": {"a": 4.885}, "sites": [["Ca", "3c", 0, 0.5, 0.5], ["Sn", "1a", 0, 0, 0], ["N", "1b", 0.5, 0.5, 0.5]], "relaxed_in": "r²SCAN", "before_relaxation": {"source": "a calculated one from the Alexandria database", "space_group": "Pm-3m", "cell": {"a": 4.913}, "sites": [["Ca", "3c", 0, 0.5, 0.5], ["Sn", "1a", 0, 0, 0], ["N", "1b", 0.5, 0.5, 0.5]]}}, "notes_on_the_results": {"notes": ["Learned potentials relaxed some other structures of this formula and put them higher, and DFT didn't calculate them, so one may still be lower.", "The relaxed crystal is itself among the listed phases.", "DFT often gives a metal weak moments that the real one lacks, so this one's may not be real.", "Its states at the Fermi level have no value with spin–orbit coupling, since the ground state and the further runs with it and without it don't all have the same net moment, which may or may not be the coupling's doing.", "Spin–orbit coupling takes its largest spin moment from 0.27 to 0.09 μB."]}, "run_times": {"relaxation_and_ground_state": ["The learned potential PET-MAD, first guess at the structure, which DFT may not use (5 atoms): 14 s on 4 vCPUs (AMD EPYC).", "r²SCAN single point, 9 runs: from 6 s (5 atoms, 500 k-points, light settings) to 19 s (10 atoms, 250 k-points, spin-polarised, light settings) on 4 vCPUs (AMD EPYC), summing to 96 s.", "r²SCAN relaxation (5 atoms, 500 k-points, spin-polarised, 4 steps): 13 s on 4 vCPUs (AMD EPYC).", "r²SCAN single point with band energies (5 atoms, 686 k-points, bands at 85 k-points, spin-polarised): 16 s on 4 vCPUs (AMD EPYC).", "r²SCAN single point with density of states (5 atoms, 256 k-points, 2,048-point k-mesh for the density of states, spin-polarised): 17 s on 4 vCPUs (AMD EPYC).", "r²SCAN+SOC single point with density of states (5 atoms, 256 k-points, 2,048-point k-mesh for the density of states): 46 s on 16 vCPUs (AMD EPYC).", "Together these used 23 vCPU-minutes."]}}